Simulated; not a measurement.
{"formula": "K2HgHCl5", "space_group": "Cmc2_1", "property": "electric field gradients and quadrupole couplings", "method": {"name": "r²SCAN+rVV10", "program": "dft", "known_error": "These runs use's own PAW data, which differ from the ground state's."}, "notes": ["The gradients are for atoms at rest. Vzz is the tensor's principal value of largest size. A coupling is the size of eQVzz/h, for the isotope's tabulated quadrupole moment Q (Stone, IAEA, INDC(NDS)-0833, 2021). A site's number counts its element's sites in the structure's order.", "Spin–orbit coupling is left out, which can move the gradients at and beside Hg. In our tests it moved some heavy elements' by next to nothing, and Bi's in Bi₂Se₃ by over half.", "We haven't compared a gradient at Hg with measurement, so the known error doesn't cover it.", "Our tests had no ²H.", "The remaining notes are on the crystal's structure and ground state.", "The gap of a halide in r²SCAN+rVV10 is typically 25 to 35% too narrow, by our tests."], "values": {"sites": {"K1": {"Vzz_1e21_V_per_m2": -1.1, "asymmetry": 0.03, "isotope": "39K", "quadrupole_coupling_size_MHz": 1.61, "highest_NQR_line_MHz": 0.805}, "K2": {"Vzz_1e21_V_per_m2": 0.38, "asymmetry": 0.19, "isotope": "39K", "quadrupole_coupling_size_MHz": 0.56, "highest_NQR_line_MHz": 0.282}, "Hg": {"Vzz_1e21_V_per_m2": -34.7, "asymmetry": 0.2, "Vzz_axis": "along b (towards a neighbouring Cl)", "isotope": "201Hg", "quadrupole_coupling_size_MHz": 325, "highest_NQR_line_MHz": 164}, "H": {"Vzz_1e21_V_per_m2": 1.07, "asymmetry": 0.04, "isotope": "2H", "quadrupole_coupling_size_MHz": 0.074, "highest_NQR_line_MHz": 0.056}, "Cl1": {"Vzz_1e21_V_per_m2": 20.9, "asymmetry": 0.14, "isotope": "35Cl", "quadrupole_coupling_size_MHz": 41.2, "highest_NQR_line_MHz": 20.7}, "Cl2": {"Vzz_1e21_V_per_m2": -6.57, "asymmetry": 0.6, "isotope": "35Cl", "quadrupole_coupling_size_MHz": 13.0, "highest_NQR_line_MHz": 6.87}, "Cl3": {"Vzz_1e21_V_per_m2": 14.7, "asymmetry": 0.03, "isotope": "35Cl", "quadrupole_coupling_size_MHz": 29.1, "highest_NQR_line_MHz": 14.5}, "Cl4": {"Vzz_1e21_V_per_m2": 3.45, "asymmetry": 0.38, "isotope": "35Cl", "quadrupole_coupling_size_MHz": 6.82, "highest_NQR_line_MHz": 3.49}, "Cl5": {"Vzz_1e21_V_per_m2": 20.2, "asymmetry": 0.06, "isotope": "35Cl", "quadrupole_coupling_size_MHz": 39.9, "highest_NQR_line_MHz": 20.0}}}, "structure": {"cell": {"a": 4.296, "b": 16.373, "c": 12.777}, "sites": [["K", "4a", 0, 0.1274, 0], ["K", "4a", 0, 0.1305, 0.3393], ["Hg", "4a", 0, 0.1702, 0.6529], ["H", "4a", 0, 0.4281, 0.3523], ["Cl", "4a", 0, 0.0237, 0.6659], ["Cl", "4a", 0, 0.3146, 0.0088], ["Cl", "4a", 0, 0.3208, 0.6676], ["Cl", "4a", 0, 0.3205, 0.3175], ["Cl", "4a", 0, 0.4992, 0.4107]], "relaxed_in": "r²SCAN+rVV10", "starting_structure": "a calculated one from the Alexandria database"}, "ground_state": {"method": "r²SCAN+rVV10", "program": "dft", "energy_above_hull_meV_per_atom": 22, "magnetic_order": "none"}, "run_times": {"this_property": ["r²SCAN+rVV10 single point with electric field gradients (18 atoms, 96 k-points): 85 s on 4 vCPUs (Intel Xeon)."]}}